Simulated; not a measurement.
{"title": "A matched pair for the selective deposition of Mo: MoCl₅, with benzaldehyde as the inhibitor, on TiN(100) and on SiO₂", "precursor": "MoCl₅ [molybdenum pentachloride]", "inhibitor": "benzaldehyde", "series": ["Selective deposition: each precursor, after benzaldehyde, on two surfaces. The first is bare TiN(100), and the second is amorphous SiO₂ with 4.1 OH per nm²", "Selective deposition: MoCl₅ [molybdenum pentachloride], after each inhibitor, on two surfaces. The first is bare TiN(100), and the second is amorphous SiO₂ with 4.1 OH per nm²"], "method": "Plane-wave PAW DFT, on periodic slabs. Learned potentials quenched any glass and proposed the poses and paths, and r²SCAN+rVV10 refined the lowest, so it gives the structures, bond lengths and charges. The other functionals' energies are single points on those structures, with hybrids only where the slab has a gap. A lower pose or path may exist, and only a few sorts of first reaction were searched. On a layer those were up to three sorts at what is left of the surface, and one attack on the inhibitor.", "known_errors": "Such calculations failed our test of whether they predict a measured selectivity. A kinetic rule, which we fixed beforehand, turned their energies into a call of growth on one surface, on the other, or with no selectivity. It was right for 22 of 50 published cases (44%), where always saying “no selectivity” is right for 25. Of the 25 selective cases it got 6 and had 3 backwards, and it called 9 of the other 25 selective. Where all the functionals agreed it was right for 19 of 38. On 24 further cases it got 11, as does that same guess. This tests the slabs, the energies and that rule together, and says nothing of any one energy's accuracy. The simpler comparisons of rates that are given here weren't tested themselves, and neither they nor the methods' agreement should be read as a forecast of whether or where a film grows. Each surface is one small, ideal patch, which is taken to stay as it is. A rate is that of the most reactive site that was found, however scarce, so a face with few such sites can seem as reactive as one with many. Steps, grain boundaries, dirt, later reactions, the precursor's decomposition in the gas and the growth of nuclei are left out, so a ratio of first steps' rates isn't a film's selectivity. This method's transition states missed our check against measurements: r²SCAN+rVV10 put 18 of 19, mostly of small molecules on silicon and metals, lower against the gas than experiments do, and was off by 0.38 eV on average (76% of their mean size, or 3.7 decades in a rate at 250 °C), and rev-vdW-DF2 by 0.30 eV (59%). A second check judged r²SCAN+rVV10's mean errors by pass marks that we fixed beforehand. Its measurements are mostly of small molecules, and its desorptions mostly of weakly bound ones, near 200 K. The 55 free-energy barriers to desorption from metals were 22% off, mostly too high, which passes, but is no better than guessing one value for all (rev-vdW-DF2 was 30% off, mostly too low, and misses). Without Au and Ag r²SCAN+rVV10's error is 32%, which would miss. The 31 on bare oxides and graphite were 18% off, which passes (rev-vdW-DF2 was 29% off, and misses). The 20 prefactors of desorption were 1.5 decades off, mostly too high, which only just passes, but is no better than guessing one value for all. The 16 free-energy barriers to a first reaction on metals were 26% off, mostly too low, which misses (rev-vdW-DF2 was 26% off, mostly too low, and misses). The 14 free-energy barriers to a layer's decomposition on metals were 51% off, mostly too high, which misses, and is no better than guessing one value for all (rev-vdW-DF2 was 50% off, and misses). The worst was four times too high, in a perfect layer that left its fragments no free site, and 3 more layers gave no value. The 10 chances that a precursor reacts at a collision were 4.2 decades off, too high in 8, which misses, and is no better than guessing one value for all (rev-vdW-DF2 was 4.0 decades off, too high in 8, and misses). About half of those references are our estimates from the dose that saturates a face, whereas the calculation is for its best site. The 12 chances that H₂ or CH₄ reacts at a collision with a metal were 1.6 decades off, too high in 12, which passes (rev-vdW-DF2 was 1.0 decades off, too high in 10, and passes). The 43 full layers' densities were 27% off, which misses. On metals the outcome was right for 42 of 43 molecules that react on heating, and 18 of 27 that leave whole, which misses. Another 5 of its slowest cases hadn't ended. No rate was checked for a precursor of Mo, Ru or Hf, on a native oxide, or for any precursor on a layer. The SiO₂ slab isn't in its lowest form. The values here count from the slab as it was prepared, unless they say otherwise.", "definitions": "Energies are electronic ones, in eV, with no zero-point term. A binding energy, a top and a reaction energy count from the surface and the molecule apart, and are negative where they lie lower. A reaction's top is its highest saddle, or what stands in for one, and its products may lie higher still. Its barrier is that top above the whole molecule's bound state, as it's given. No barrier was searched between that state and the gas or a path's start, so the desorption barrier is taken as the binding's size. A reaction's values are those of the site where its path was followed, and its product may lie lower at another. A table of the fastest reaction's rates takes each method's own fastest at each temperature. But on a layer each reaction's way in from the gas was followed too, and gives the top where it's the harder step. A star marks what is bound to the surface, and ·H a molecule or ligand that has taken up a hydrogen.", "rates": {"about": "Rates are by transition-state theory, from each named method's energies on r²SCAN+rVV10's structures, with a value for each temperature. The spread is the range of the methods' logarithms. rev-vdW-DF2 and optB88-vdW are close kin, so their agreement shows little. Gases are ideal, with their translation, rigid rotation, symmetry number and spin. Calculated vibrations are r²SCAN+rVV10's harmonic ones, of the whole molecule and of the surface's light atoms that it engages. A small imaginary one counts as real, and any under 50 cm⁻¹ is raised to that. Vibrations from the clean face are r²SCAN+rVV10's harmonic ones for the same sort of state without the inhibitor, so they leave out any entropy that crowding takes. Estimated vibrations come from a rule of ours, which turns a gas's rigid motions into soft vibrations and is fitted to calculated ones, so their prefactors are only typical ones. On 919 calculated states, most of them outside that fit, it misses the free energy's thermal part by 12% on average (about 13-fold in a rate at 280 °C), and by far more with bulky ligands, so it's shifted to match a like calculated state where there is one. Every site is taken to cover 0.2 nm², to match the calculated one, to ignore its neighbours and to trap each molecule that strikes it while it's empty. Desorption follows from that by detailed balance. “At once” marks a constant over kT/h, about 10¹³ s⁻¹, where this theory fails and no spread is given. A reaction's rate is how fast an unreacted site is converted for good, if that were its only reaction. A product can fall back until its by-product leaves, or until a further step uses it up, which is assumed to take a second. Only the time that a site spends unreacted is counted, so a rate can exceed that step's. An H atom that splits off an arriving molecule on a metal is assumed not to return. The rate includes the wait for a molecule, so it can't exceed the collisions, and methods that all reach that limit may still differ on the barrier. Tunnelling, other conformers and a weakly bound molecule's free gliding are left out, so the spread isn't the whole error. These are single steps on an ideal face, and not rates of growth.", "celsius": [250, 400, 550], "pressures_Pa": {"precursor": 10, "inhibitor": 100}}, "surfaces": {"TiN(100)": {"is": "bare TiN(100)", "work_function_eV": {"r²SCAN+rVV10": 2.79}}, "SiO₂": {"is": "amorphous SiO₂ with 4.1 OH per nm²", "note": "This is one patch of 1.5 nm² of one glass, whose sites differ from each other and from other patches'. It has strained small rings, and hollows about 5 Å deep.", "slab's_band_edges_from_the_vacuum_eV": {"r²SCAN+rVV10": {"highest_filled": -8.15, "lowest_empty": -1.93}, "HSE06-D3(BJ)": {"highest_filled": -9.09, "lowest_empty": -1.75}}}}, "precursor_on_the_clean_surfaces": {"TiN(100)": {"cell": "1.16 nm², 104 atoms before the gas, 3×3 k-points and 510 eV", "whole_molecule": {"held_by": "4 bonds between its Cl and the face's Ti and 1 bond between its Mo and the face's N", "shortest_distances_Å": {"its Cl to the face's Ti": 2.42, "its Mo to the face's N": 2.23}, "its_most_stretched_bond": "Mo–Cl, by 10%", "bader_charge_of_the_bound_molecule_e": -1.43, "binding_energy_eV": {"r²SCAN+rVV10": -6.57, "rev-vdW-DF2": -5.69, "optB88-vdW": -5.89, "spread": "0.88 eV (13%)"}, "vibrations": "calculated", "desorption": {"log10_prefactor_per_second_at_400_C": 18.9, "log10_rate_constant_per_second": {"r²SCAN+rVV10": [-43.1, -29.3, -20.5], "rev-vdW-DF2": [-34.6, -22.7, -15.1], "optB88-vdW": [-36.6, -24.2, -16.4], "spread": [8.5, 6.6, 5.4]}}}, "fastest_reaction_by_r²SCAN+rVV10_at_400_C": {"equation": "MoCl₅ → MoCl₄* + Cl*", "doubts": ["Some of these results are doubtful; see the notes after them."], "sort": "scission of its Mo–Cl bond", "lengths_at_its_top_Å": {"Mo–Cl, parting": 3.46}, "bader_charge_of_the_gas's_atoms_at_its_end_e": -1.78, "barrier_eV": {"r²SCAN+rVV10": 0.94, "rev-vdW-DF2": 0.86, "optB88-vdW": 0.83, "spread": "0.11 eV (12%)"}, "top_eV": {"r²SCAN+rVV10": -5.63, "rev-vdW-DF2": -4.83, "optB88-vdW": -5.07, "spread": "0.80 eV (14%)"}, "reaction_energy_eV": {"r²SCAN+rVV10": -6.79, "rev-vdW-DF2": -5.97, "optB88-vdW": -6.19, "spread": "0.82 eV (12%)"}, "vibrations": "calculated", "log10_prefactor_per_second_at_400_C": 12.8, "notes_on_the_results": {"doubts": ["By r²SCAN+rVV10 at 400 °C its product mostly falls back, so its rate rests on the assumed further step, and would be higher if that is quicker."]}}, "log10_rate_of_the_fastest_reaction_per_site_per_second": {"r²SCAN+rVV10": [2.2, 1.7, 1.4], "rev-vdW-DF2": [2.8, 2.2, 1.8], "optB88-vdW": [2.9, 2.3, 1.9], "spread": [0.7, 0.6, 0.5]}}, "SiO₂": {"cell": "1.45 nm², 101 atoms before the gas, 1×1 k-points and 540 eV", "whole_molecule": {"held_by": "1 bond between its Mo and the face's O and 1 hydrogen bond between its Cl and the face's H", "shortest_distances_Å": {"its Mo to the face's O": 2.28, "its Cl to the face's H": 2.11}, "bader_charge_of_the_bound_molecule_e": -0.04, "binding_energy_eV": {"r²SCAN+rVV10": -1.08, "rev-vdW-DF2": -0.9, "optB88-vdW": -1.18, "HSE06-D3(BJ)": -1.15, "spread": "0.28 eV (26%)"}, "vibrations": "calculated", "desorption": {"log10_prefactor_per_second_at_400_C": 17.6, "log10_rate_constant_per_second": {"r²SCAN+rVV10": [8.3, 10.4, 11.7], "rev-vdW-DF2": [10.0, 11.7, 12.8], "optB88-vdW": [7.4, 9.7, 11.1], "HSE06-D3(BJ)": [7.6, 9.9, 11.3], "spread": [2.6, 2.0, 1.7]}}}, "fastest_reaction_by_r²SCAN+rVV10_at_400_C": {"equation": "O–H* + MoCl₅ → O–MoCl₄* + HCl", "doubts": ["Some of these results are doubtful; see the notes after them."], "sort": "exchange of its Cl with the face's O–H", "lengths_at_its_top_Å": {"O–H, parting": 1.83, "H–Cl, forming": 1.31, "Mo–O, forming": 1.96}, "barrier_eV": {"r²SCAN+rVV10": 0.66, "rev-vdW-DF2": 0.6, "optB88-vdW": 0.56, "HSE06-D3(BJ)": 0.64, "spread": "0.10 eV (15%)"}, "top_eV": {"r²SCAN+rVV10": -0.41, "rev-vdW-DF2": -0.31, "optB88-vdW": -0.62, "HSE06-D3(BJ)": -0.51, "spread": "0.31 eV (76%)"}, "reaction_energy_with_the_by_product_in_the_gas_eV": {"r²SCAN+rVV10": -0.2, "rev-vdW-DF2": -0.15, "optB88-vdW": -0.4, "HSE06-D3(BJ)": -0.35, "spread": "0.25 eV (125%)"}, "the_same_with_the_product_settled_to_a_lower_form_which_the_rates_do_not_use_eV": {"r²SCAN+rVV10": -0.67, "rev-vdW-DF2": -0.5, "optB88-vdW": -0.65, "HSE06-D3(BJ)": -0.72, "spread": "0.22 eV (33%)"}, "desorption_barrier_of_the_by_product_eV": {"r²SCAN+rVV10": 0.34, "rev-vdW-DF2": 0.31, "optB88-vdW": 0.4, "HSE06-D3(BJ)": 0.37, "spread": "0.09 eV (26%)"}, "vibrations": "calculated", "log10_prefactor_per_second_at_400_C": 13.3, "notes_on_the_results": {"doubts": ["Another proposed path, which might be lower, came to nothing in DFT."]}}, "log10_rate_of_the_fastest_reaction_per_site_per_second": {"r²SCAN+rVV10": [3.1, 2.3, 1.8], "rev-vdW-DF2": [2.2, 1.6, 1.2], "optB88-vdW": [4.1, 3.7, 3.1], "HSE06-D3(BJ)": [3.8, 3.0, 2.4], "spread": [1.9, 2.1, 1.9]}, "other_reactions": [{"equation": "MoCl₅ → MoCl₄* + Cl*", "no_result": "DFT followed it, but its top, its product or its rate was unsound, so its values are left out. As calculated it wasn't clearly faster than those that are given, though it might be."}]}}, "inhibitor_on_the_clean_surfaces": {"TiN(100)": {"cell": "1.16 nm², 104 atoms before the gas, 3×3 k-points and 540 eV", "whole_molecule": {"held_by": "1 bond between its O and the face's Ti and 4 bonds between its C and the face's Ti", "shortest_distances_Å": {"its O to the face's Ti": 1.95, "its C to the face's Ti": 2.53}, "its_most_stretched_bond": "O–C, by 11%", "bader_charge_of_the_bound_molecule_e": -1.15, "binding_energy_eV": {"r²SCAN+rVV10": -2.34, "rev-vdW-DF2": -1.88, "optB88-vdW": -2.06, "spread": "0.46 eV (20%)"}, "vibrations": "calculated", "desorption": {"log10_prefactor_per_second_at_400_C": 18.8, "log10_rate_constant_per_second": {"r²SCAN+rVV10": [-3.0, 1.9, 4.9], "rev-vdW-DF2": [1.4, 5.3, 7.8], "optB88-vdW": [-0.3, 4.0, 6.7], "spread": [4.4, 3.4, 2.9]}}}, "fastest_reaction_by_r²SCAN+rVV10_at_400_C": {"equation": "benzaldehyde → C₇H₅O* + H*, by C–H scission, on the face's metal atoms", "doubts": ["Some of these results are doubtful; see the notes after them."], "sort": "scission of one of its C–H bonds on the face's metal atoms", "lengths_at_its_top_Å": {"C–H, parting": 2.08}, "bader_charge_of_the_gas's_atoms_at_its_end_e": -1.34, "barrier_eV": {"r²SCAN+rVV10": 1.93, "rev-vdW-DF2": 1.88, "optB88-vdW": 1.83, "spread": "0.10 eV (5%)"}, "reaction_energy_eV": {"r²SCAN+rVV10": -0.74, "rev-vdW-DF2": -0.29, "optB88-vdW": -0.54, "spread": "0.45 eV (61%)"}, "vibrations": "calculated", "log10_prefactor_per_second_at_400_C": 13.7, "notes_on_the_results": {"doubts": ["By r²SCAN+rVV10 at 400 °C its H could return within a second, so its rate holds only if that H is carried off.", "Its reaction energy is that of a lower form of the product, to which no way was calculated."]}}, "other_reactions": [{"equation": "benzaldehyde → C₇H₆O*, with new covalent bonds", "r²SCAN+rVV10": {"reaction_energy_eV": -1.45}, "notes_on_the_results": {"doubts": ["At 400 °C its product mostly falls back."]}}, {"equation": "benzaldehyde → C₇H₅O* + H*, by C–H scission, with the H going to the face's N", "notes_on_the_results": {"doubts": ["At 400 °C its product mostly falls back."]}}]}, "SiO₂": {"cell": "1.45 nm², 101 atoms before the gas, 1×1 k-points and 540 eV", "whole_molecule": {"held_by": "2 hydrogen bonds between its O and the face's H", "shortest_distances_Å": {"its O to the face's H": 1.7}, "bader_charge_of_the_bound_molecule_e": 0.08, "binding_energy_eV": {"r²SCAN+rVV10": -1.34, "rev-vdW-DF2": -1.26, "optB88-vdW": -1.52, "HSE06-D3(BJ)": -1.42, "ωB97M-V": -1.31, "spread": "0.26 eV (19%)"}, "vibrations": "calculated", "desorption": {"log10_prefactor_per_second_at_400_C": 18.3, "log10_rate_constant_per_second": {"r²SCAN+rVV10": [6.7, 9.3, 10.9], "rev-vdW-DF2": [7.4, 9.8, 11.4], "optB88-vdW": [4.9, 7.9, 9.8], "HSE06-D3(BJ)": [5.9, 8.7, 10.4], "ωB97M-V": [6.9, 9.5, 11.1], "spread": [2.5, 1.9, 1.6]}}}, "fastest_reaction_by_r²SCAN+rVV10_at_400_C": {"equation": "benzaldehyde → C₇H₆O*, with new covalent bonds", "sort": "a reaction in which the face's O–Si bond parts", "lengths_at_its_top_Å": {"O–Si, parting": 1.83, "C–O, forming": 1.92, "O–Si, forming": 1.93}, "bader_charge_of_the_gas's_atoms_at_its_end_e": -0.18, "barrier_eV": {"r²SCAN+rVV10": 2.04, "rev-vdW-DF2": 2.02, "optB88-vdW": 2.13, "HSE06-D3(BJ)": 2.19, "ωB97M-V": 2.07, "spread": "0.17 eV (8%)"}, "reaction_energy_eV": {"r²SCAN+rVV10": -1.39, "rev-vdW-DF2": -1.21, "optB88-vdW": -1.41, "HSE06-D3(BJ)": -1.48, "ωB97M-V": -1.48, "spread": "0.27 eV (19%)"}, "vibrations": "calculated", "log10_prefactor_per_second_at_400_C": 12.5}, "other_reactions": [{"equation": "O–H* + benzaldehyde → O–(benzaldehyde·H)*", "doubts": ["Some of these results are doubtful; see the notes after them."], "r²SCAN+rVV10": {"reaction_energy_eV": -0.96}, "notes_on_the_results": {"doubts": ["At 400 °C its product mostly falls back.", "Its reaction energy is that of a lower form of the product, to which no way was calculated."]}}]}}, "inhibitor_layers": {"TiN(100)": {"form": "a layer of whole benzaldehyde molecules (benzaldehyde → benzaldehyde*)", "doubts": ["Some of these results are doubtful; see the notes after them."], "molecules_in_the_cell": 4, "molecules_per_nm2": 2.2, "height_Å": 3.6, "bonds_to_the_face": {"O–Ti": {"for_each_molecule": 1.0, "mean_Å": 1.96}, "C–Ti": {"for_each_molecule": 1.5, "mean_Å": 2.56}}, "share_of_the_face_hidden_from_above": 0.89, "widest_opening_from_above_Å": 1.1, "widest_opening_with_one_missing_Å": 6.0, "notes_on_the_results": {"doubts": ["In the full layer 2 of the 4 molecules carry an unpaired electron."]}}, "SiO₂": {"form": "a layer of C₇H₇O from benzaldehyde, held by C–O bonds, in place of some of the face's H (benzaldehyde + H* → C₇H₇O*)", "molecules_in_the_cell": 5, "molecules_per_nm2": 3.4, "height_Å": 5.0, "bonds_to_the_face": {"C–O": {"for_each_molecule": 1.0, "mean_Å": 1.44}}, "hydrogen_bonds": {"its O–H to the face's O": {"for_each_molecule": 0.4, "mean_Å": 1.98}}, "share_of_the_face_hidden_from_above": 0.85, "widest_opening_from_above_Å": 2.9, "widest_opening_with_one_missing_Å": 3.8, "face's_protons_left_in_the_cell": {"O–H": 1}, "notes_on_the_results": {"doubts": ["By r²SCAN+rVV10 this form wouldn't be taken up in 100 s at 100 Pa and then stay for a second, between 100 and 300 °C, so the layer may not form."]}}}, "precursor_on_a_full_layer": {"TiN(100)": {"note": "These take the layer as given, though r²SCAN+rVV10 doesn't show it to stay at 400 or 550 °C.", "cell": "1.78 nm², with 216 atoms in the slab and its layer, 2×2 k-points and a cutoff of 540 eV", "whole_molecule": {"held_by": "bonding of its Cl to the face's Ti and bonding of its Mo to an inhibitor's C", "shortest_distances_Å": {"its Cl to the face's Ti": 2.46}, "height_of_its_Mo_above_the_undisturbed_layer's_highest_heavy_atom_Å": 0.2, "bader_charge_of_the_bound_molecule_e": -1.5, "binding_energy_eV": {"r²SCAN+rVV10": -4.51, "rev-vdW-DF2": -3.56, "optB88-vdW": -3.83, "spread": "0.95 eV (21%)"}, "vibrations": "estimated", "desorption": {"log10_prefactor_per_second_at_400_C": 19.3, "log10_rate_constant_per_second": {"r²SCAN+rVV10": [-23.3, -13.8, -7.8], "rev-vdW-DF2": [-14.2, -6.7, -2.0], "optB88-vdW": [-16.8, -8.7, -3.6], "spread": [9.1, 7.1, 5.8]}}}, "reactions": "No attack on the inhibitor was searched, since none of the usual sorts suits it and this precursor. The products of scission of its Mo–Cl bond didn't keep their bonds as DFT relaxed them."}, "SiO₂": "It wasn't calculated, since this layer isn't shown to stay at any of these temperatures, by any of the methods."}, "precursor_on_a_layer_with_one_molecule_missing": {"TiN(100)": {"note": "These take the layer as given, though r²SCAN+rVV10 doesn't show it to stay at 400 or 550 °C.", "cell": "1.78 nm², with 202 atoms in the slab and its layer, 2×2 k-points and a cutoff of 540 eV", "doubts": ["Some of these results are doubtful; see the notes after them."], "not_searched": ["No further reaction was searched, since in the learned potential the precursor reacts freely with the face itself."], "whole_molecule": {"held_by": "bonding of its Cl to the face's Ti and bonding of its Mo to the face's N", "shortest_distances_Å": {"its Cl to the face's Ti": 2.42}, "height_of_its_Mo_above_the_undisturbed_layer's_highest_heavy_atom_Å": -1.5, "bader_charge_of_the_bound_molecule_e": -1.52, "binding_energy_eV": {"r²SCAN+rVV10": -5.69, "rev-vdW-DF2": -5.0, "optB88-vdW": -5.25, "spread": "0.69 eV (12%)"}, "vibrations": "estimated", "desorption": {"log10_prefactor_per_second_at_400_C": 19.3, "log10_rate_constant_per_second": {"r²SCAN+rVV10": [-34.7, -22.7, -15.1], "rev-vdW-DF2": [-28.1, -17.5, -10.8], "optB88-vdW": [-30.5, -19.4, -12.4], "spread": [6.6, 5.2, 4.3]}}}, "fastest_reaction_by_r²SCAN+rVV10_at_400_C": {"equation": "MoCl₅ → MoCl₄* + Cl*", "doubts": ["Some of these results are doubtful; see the notes after them."], "sort": "scission of its Mo–Cl bond", "lengths_at_its_top_Å": {"Mo–Cl, parting": 3.42}, "barrier_eV": {"r²SCAN+rVV10": 0.76, "rev-vdW-DF2": 0.74, "optB88-vdW": 0.66, "spread": "0.10 eV (13%)"}, "top_eV": {"r²SCAN+rVV10": -4.93, "rev-vdW-DF2": -4.26, "optB88-vdW": -4.59, "spread": "0.67 eV (14%)"}, "reaction_energy_eV": {"r²SCAN+rVV10": -5.7, "rev-vdW-DF2": -5.04, "optB88-vdW": -5.33, "spread": "0.66 eV (12%)"}, "vibrations": "from the clean face and estimated", "log10_prefactor_per_second_at_400_C": 13.2, "notes_on_the_results": {"doubts": ["By r²SCAN+rVV10 at 400 °C its product mostly falls back, so its rate rests on the assumed further step, and would be higher if that is quicker.", "Its saddle wasn't followed down to the reactants and the products.", "The search moved inhibitors by up to 2.6 Å across the face, and the energies include that. No barrier to those moves was calculated, so the layer may block more than this shows.", "Other bonds changed too, or an inhibitor was pushed up, and the energies include that."]}}, "log10_rate_of_the_fastest_reaction_per_site_per_second": {"r²SCAN+rVV10": [0.1, 0.2, 0.2], "rev-vdW-DF2": [0.4, 0.4, 0.4], "optB88-vdW": [0.7, 0.7, 0.7], "spread": [0.6, 0.5, 0.5]}, "notes_on_the_results": {"doubts": ["The search moved inhibitors by up to 3.2 Å across the face, and the energies include that. No barrier to those moves was calculated, so the layer may block more than this shows."]}}, "SiO₂": "It wasn't calculated, since this layer isn't shown to stay at any of these temperatures, by any of the methods."}, "comparison": {"about": "These are calculated steps on ideal slabs, and no forecast of whether or where a film grows, even where the methods agree. A rule that we built on such steps called 22 of 50 published cases of selective deposition rightly (44%), where always saying “no selectivity” gets 25. What follows comes from the same states as the rates above. The precursor's uptake is how often an empty site gains it for at least a second. Where the bound molecule stays that long, every collision is assumed to count, less any that a calculated saddle before that state turns back. Otherwise it's the collisions times the chance of its likeliest reaction that leaves its central atom there. It has a range where a product can fall back or carry that atom off, or where the whole molecule, if it ignored its neighbours, would fill most sites but leaves within a second, as the further step that uses that state up takes a second or no time. Where r²SCAN+rVV10 has a by-product leave within that second, its calculated exit is the further step, and gives no range. By our own criterion the inhibitor stays where a lone molecule takes the layer's form within 100 s at 100 Pa, and then can't return to the gas within a second. A form that loses an H to a metal, or an acidic one to a bare metallic nitride's N or a metal's adsorbed O (whose hop to the metal is assumed), stays instead unless it's over 0.2 eV uphill in free energy, with that H adsorbed or gone as H₂ at 0.1 Pa, and always where we lack the H's energy. The layer is then taken to be complete, unless heat removes one of its molecules, or takes one over the top of a scission on a metal (other than a β hydrogen's), within a second, which may only thin it, and the precursor then has no rate. Nor has it where a form that wouldn't last crosses such a top, or loses one of two fragments other than H, sooner than it returns to the gas. Otherwise, where no form stays the surface is taken to be clean, though a few molecules may still break there, and where only another form does, whose layer wasn't calculated, the precursor has no rate. A layer is full by our own cut-off on what a further molecule gains, and a missing molecule's site is as it was before the inhibitor came. Further bonds, cross-links and reactions of a molecule's leftover ligands are left out, and only a few sorts of loss were searched. A form that has given off a by-product is assumed not to return, though on a hydroxylated oxide it might, by taking a neighbouring OH's proton.", "the_inhibitor's_fate": {"TiN(100)": {"r²SCAN+rVV10": ["stays", "doesn't stay", "stays in another form"], "rev-vdW-DF2": ["doesn't stay", "stays in another form", "doesn't stay"], "optB88-vdW": ["is thinned by heat", "stays in another form", "stays in another form"]}, "SiO₂": {"r²SCAN+rVV10": ["doesn't stay", "doesn't stay", "doesn't stay"], "rev-vdW-DF2": ["doesn't stay", "doesn't stay", "doesn't stay"], "optB88-vdW": ["doesn't stay", "doesn't stay", "doesn't stay"], "HSE06-D3(BJ)": ["doesn't stay", "doesn't stay", "doesn't stay"], "ωB97M-V": ["doesn't stay", "doesn't stay", "doesn't stay"]}}, "log10_of_the_precursor's_uptake_on_TiN(100)_over_that_on_SiO₂": {"without the inhibitor": {"r²SCAN+rVV10": [1.0, 1.8, 2.2], "rev-vdW-DF2": [2.0, 2.5, 2.8], "optB88-vdW": [0.0, 0.4, 1.0], "spread": [2.0, 2.1, 1.8]}}, "at_400_C": {"the inhibitor": "By r²SCAN+rVV10, on TiN(100) the inhibitor doesn't stay, and on SiO₂ it doesn't stay. By rev-vdW-DF2 and optB88-vdW, on TiN(100) it stays in another form.", "without the inhibitor": "By r²SCAN+rVV10, on TiN(100) the precursor binds by 6.6 eV and stays, and is assumed to be taken up at every collision, which is an upper limit, as any barrier on its way in is left out. On SiO₂ the precursor is taken up by reacting (O–H* + MoCl₅ → O–MoCl₄* + HCl), at about 10^2 s⁻¹. On SiO₂ that reaction may have an easier way than the one that is given, so the rate may be too low. Its calculated uptake is at least tenfold faster on TiN(100) by r²SCAN+rVV10 and rev-vdW-DF2, but within tenfold on the two by optB88-vdW. It's over 1 s⁻¹ on both by all 3 methods."}}, "run_times": {"about": "Measured hours of all the calculations that this pair draws on, most of which other records share. A card is a GPU.", "programs": ["dft", "dft", "PET-MAD-S 1.6.0", "simple-dftd3 1.7"], "r²SCAN+rVV10": {"core_hours": 1804.61}, "rev-vdW-DF2": {"core_hours": 115.31}, "optB88-vdW": {"core_hours": 103.59}, "HSE06-D3(BJ)": {"core_hours": 1.58, "card_hours": 0.13}, "ωB97M-V": {"core_hours": 0.87, "card_hours": 0.15}, "searches, and other runs": {"core_hours": 402.87, "card_hours": 0.19}}}